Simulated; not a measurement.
{"formula": "MgZnMnF6", "space_group": "P-31c", "property": "electric field gradients and quadrupole couplings", "method": {"name": "r²SCAN+U (U = 1.7 eV on Mn)", "program": "dft", "known_error": "In our tests on 74 crystals, none a known magnet or with a U, 83 quadrupole couplings lay typically 10% from the measured ones, but small ones can be far off, and in four salts with nearly degenerate d orbitals Fe's Mössbauer splittings were mostly 1.6 to 3 times too large."}, "notes": ["The gradients are for atoms at rest. Vzz is the tensor's principal value of largest size. A coupling is the size of eQVzz/h, for the isotope's tabulated quadrupole moment Q (Stone, IAEA, INDC(NDS)-0833, 2021).", "The gradients are those of the magnetic state, whose order, uneven filling of the orbitals or slight distortion can give a site a gradient or an asymmetry that the structure's symmetry forbids. Where it makes a site's atoms differ, the largest is given. An NQR line leaves out the hyperfine field of that order, which would split it.", "The remaining notes are on the crystal's structure and ground state.", "In our tests on five chlorides and bromides, the gap in r²SCAN with a U was up to 1.5 eV too narrow. We have tested no fluoride, whose gap may be several eV too narrow.", "r²SCAN+U can choose the wrong magnetic order, or give one to a crystal that really has none."], "caution": "The crystal's structure or ground state is in some doubt; see the notes after the results.", "structure": {"cell": {"a": 5.161, "c": 9.139}, "sites": [["Mg", "2c", "1/3", "2/3", 0.25], ["Zn", "2d", "2/3", "1/3", 0.25], ["Mn", "2b", 0, 0, 0], ["F", "12i", 0.0067, 0.3462, 0.1329]], "relaxed_in": "r²SCAN+U (U = 1.7 eV on Mn)", "starting_structure": "a calculated one from the Alexandria database"}, "values": {"sites": {"Mg": {"Vzz_1e21_V_per_m2": 0.41, "asymmetry": 0.0, "isotope": "25Mg", "quadrupole_coupling_size_MHz": 1.96, "highest_NQR_line_MHz": 0.589}, "Zn": {"Vzz_1e21_V_per_m2": 1.58, "asymmetry": 0.0, "isotope": "67Zn", "quadrupole_coupling_size_MHz": 4.67, "highest_NQR_line_MHz": 1.4}, "Mn": {"Vzz_1e21_V_per_m2": 0.27, "asymmetry": 0.0, "Vzz_axis": "along c", "isotope": "55Mn", "quadrupole_coupling_size_MHz": 2.15, "highest_NQR_line_MHz": 0.645}, "F": {"Vzz_1e21_V_per_m2": -6.41, "asymmetry": 0.76}}}, "ground_state": {"method": "r²SCAN+U", "program": "dft", "energy_above_hull_meV_per_atom": 19, "magnetic_order": "antiferromagnetic", "kind_of_order_is_decided_in_this_method": false}, "notes_on_the_results": {"notes": ["By Löwdin's projections, Mn's d orbitals hold 5.17 electrons, and dxy + dx²−y² − (dxz + dyz)/2 − dz² is 0.00, with z along the axis of Vzz. These counts move charge from anions to cations, so they compare only between sites with like neighbours, and to about 0.03 electron. A positive imbalance makes Vzz more positive, but uneven p orbitals, which aren't counted, often outweigh it.", "The remaining notes are on the crystal's structure and ground state.", "The magnetic order is undecided, since the lowest states are too close to rank with confidence.", "The gap depends on the order: in r²SCAN+U and on the same k-points, another state, with a net moment of 5.0 μB per formula unit, has a gap that is 0.37 eV narrower."]}, "run_times": {"this_property": ["r²SCAN+U single point with electric field gradients (18 atoms, 196 k-points, spin-polarised): 27 s on 16 vCPUs (AMD EPYC).", "r²SCAN+U single point (18 atoms, 196 k-points, spin-polarised): 22 s on 16 vCPUs (AMD EPYC).", "Together these used 13 vCPU-minutes."]}}